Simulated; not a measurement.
{"formula": "BaSrPdSi3", "space_group": "Fmmm", "property": "relaxed structure and formation energy", "method": {"name": "r²SCAN", "program": "dft", "known_error": "On alloys and other crystals with few anions or none in our tests, it missed measured formation enthalpies by 0.05 eV per atom and volumes by 1.5% on average. Its competing phases and elements may have used any of our builds. Put on one zero, their energies agreed within 0.13 meV per atom in nine of ten, but about one magnetic run in fifty ended in another state."}, "notes": ["A learned potential took the relaxation's first steps, and DFT finished it. No distortion of lower symmetry was looked for, except any that an order of spins or orbitals brings, so the crystal may be unstable against one.", "The hull is built from a list of measured and predicted phases of these elements, in the same method. Most of those were relaxed by a learned potential and then loosely by DFT, which in a few left the potential's cell as it was.", "In our tests the cohesive energies of 22 transition metals missed by 0.4 eV per atom on average, and a compound carries its elements' errors in proportion.", "The states at the Fermi level are averaged over about 0.1 eV.", "A label such as Si1 counts that element's sites, in the structure's order.", "Our list of phases has no other structure of this formula, so none was compared."], "structure": {"cell": {"a": 8.428, "b": 9.687, "c": 14.438}, "sites": [["Ba", "8h", 0, 0.2466, 0], ["Sr", "8f", 0.25, 0.25, 0.25], ["Pd", "8i", 0, 0, 0.1681], ["Si", "8i", 0, 0, 0.3334], ["Si", "16n", 0.2469, 0, 0.415]], "relaxed_in": "r²SCAN", "before_relaxation": {"source": "a calculated one from the Open Quantum Materials Database", "space_group": "Fmmm", "cell": {"a": 8.438, "b": 9.654, "c": 14.512}, "sites": [["Ba", "8h", 0, 0.2471, 0], ["Sr", "8f", 0.25, 0.25, 0.25], ["Pd", "8i", 0, 0, 0.1687], ["Si", "8i", 0, 0, 0.3341], ["Si", "16n", 0.2469, 0, 0.4155]]}}, "values": {"formation_energy_eV_per_atom": -0.669, "energy_above_hull_meV_per_atom": 6, "cohesive_energy_eV_per_atom": 4.32, "band_gap_eV": 0.0, "states_at_fermi_level_per_eV_per_atom": 0.42, "unenhanced_sommerfeld_coefficient_mJ_per_K2_per_mol_of_atoms": 0.98, "density_g_per_cm3": 4.68, "volume_Å3_per_atom": 24.56, "magnetic_order": "none", "dimensions_of_bonding": 3, "is_polar": false, "nearest_neighbours_Å": {"Pd–Si": 2.39, "Si–Si": 2.39, "Ba–Pd": 3.4, "Sr–Si": 3.4}, "neighbours": {"Ba": "2 Pd at 3.40 Å, 10 Si (4 at 3.43 and 6 at 3.44 Å), 4 Sr at 4.18 Å and 2 Ba at 4.21 Å", "Sr": "8 Si (4 at 3.40 and 4 at 3.43 Å), 4 Pd at 3.42 Å, 4 Ba at 4.18 Å and 2 Sr at 4.21 Å", "Pd": "3 Si (1 at 2.39 and 2 at 2.45 Å), 2 Ba at 3.40 Å and 4 Sr at 3.42 Å", "Si1": "1 Pd at 2.39 Å, 2 Si at 2.39 Å, 4 Sr at 3.43 Å and 2 Ba at 3.44 Å", "Si2": "2 Si at 2.39 and 2.45 Å, 1 Pd at 2.45 Å, 2 Sr at 3.40 Å and 4 Ba (2 at 3.43 and 2 at 3.44 Å)"}, "lowest_mixture_of_other_formulas": [{"formula": "Ba2PdSi3", "space_group": "Fmmm", "share_of_atoms": 0.5, "formation_energy_eV_per_atom": -0.648, "structure_is_from": "OQMD"}, {"formula": "Sr2PdSi3", "space_group": "Fmmm", "share_of_atoms": 0.5, "formation_energy_eV_per_atom": -0.701, "structure_is_from": "Alexandria"}], "energy_above_that_mixture_meV_per_atom": 6}, "notes_on_the_results": {"notes": ["The formation energy is relative to bcc Ba, fcc Sr (ferromagnetic in r²SCAN, unlike the real metal; the moments lower that metal by about 8 meV per Sr atom), fcc Pd (ferromagnetic in r²SCAN, unlike the real metal; the moments lower that metal by about 10 meV per Pd atom) and diamond Si.", "No moments survive from a start with parallel spins."]}, "run_times": {"relaxation_and_ground_state": ["The learned potential PET-MAD, first guess at the structure, which DFT may not use (12 atoms): 11 s on 4 vCPUs (Intel Xeon).", "r²SCAN single point, 4 runs (12 atoms): from 14 s (128 k-points, light settings) to 24 s (128 k-points, spin-polarised, light settings) on 4 vCPUs (AMD EPYC), summing to 76 s.", "r²SCAN relaxation (12 atoms, 147 k-points, 5 steps): 11 s on 16 vCPUs (AMD EPYC).", "r²SCAN single point with band energies (12 atoms, 144 k-points, bands at 137 k-points): 12 s on 16 vCPUs (AMD EPYC).", "Together these used 12 vCPU-minutes."]}}